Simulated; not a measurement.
{"formula": "Ba4AgIn3", "space_group": "P4/mmm", "property": "orbital make-up of the electronic states", "method": {"name": "r²SCAN, with Löwdin's projections of the states", "program": "our DFT code", "known_error": "In our tests on 61 crystals, our DFT code and VASP agreed within 0.05 eV on a centre and 1 point on a share nine times in ten, but another choice of orbitals often changes a share by 10 to 60% of itself, and typically moves a centre by 0.1 eV, or by 0.3 for an early metal's d and 0.7 for a metal's p."}, "notes": ["Our DFT code projects the states on free atoms' orbitals, made orthogonal by Löwdin's method, and our own script averages over energy, so counts and shares are approximate.", "A shell's centre is the mean energy of the middle 80% of its filled states, over all its element's atoms, and its marks are the means around their 10% and 90% points. Its count includes its share of the bonds, so a formally empty shell has one too.", "Energies are from the Fermi level, and states are counted down to −12 eV, or −17 for Ba 5p, In 5s and In 5p. A shell may have gaps between its marks, so its centre is a mean and needn't be a level. Weight in a distant band can pull a mark far out, and the centre too.", "Densities of states are of both spins, and are converged to about 5%, except beside narrow peaks and in dips. Those at the Fermi level are averaged over about 0.1 eV, so beside a steep edge they take in its tail.", "The rest of the states lies in shells that aren't named, such as most elements' outer s, or in no orbital, as between the atoms. Most metals' empty p shells aren't projected on, so their neighbours' counts and shares take in part of that weight.", "The empty d shell of Ba is projected on for the shares, and not for the counts.", "The d shell of Ba is wide enough to take in part of the neighbours' states, so its weight at the Fermi level can be too high.", "These states are calculated without spin–orbit coupling, which would split Ba 5p and In 5p."], "caution": "The crystal's structure or ground state is in some doubt; see the notes after the results.", "values": {"filled_shells": {"Ba 5p": {"electrons_per_atom": 6.0, "centre_eV": -14.16, "lower_mark_eV": -14.5, "upper_mark_eV": -13.9}, "Ag 4d": {"electrons_per_atom": 9.9, "centre_eV": -4.68, "lower_mark_eV": -4.8, "upper_mark_eV": -4.5}, "In 5s": {"electrons_per_atom": 1.7, "centre_eV": -5.02, "lower_mark_eV": -5.8, "upper_mark_eV": -3.5}, "In 5p": {"electrons_per_atom": 2.6, "centre_eV": -1.04, "lower_mark_eV": -4.8, "upper_mark_eV": -0.3}}, "states_at_the_fermi_level_per_eV_per_atom": 0.71, "mean_states_per_eV_per_atom_in_ranges_from_the_fermi_level": {"−1.5 to 0 eV": 0.74, "−0.3 to 0 eV": 0.56, "0 to 0.3 eV": 0.67, "0 to 1.5 eV": 0.72}, "shares_at_the_fermi_level_percent": {"Ba 5d": 45, "In 5p": 36, "In 5s": 3, "the rest": 16}, "states_at_the_fermi_level_per_eV_per_atom_of_its_element": {"Ba 5d": 0.64, "Ag 4d": 0.019, "In 5s": 0.048, "In 5p": 0.68}}, "structure": {"cell": {"a": 4.207, "c": 17.023}, "sites": [["Ba", "2g", 0, 0, 0.1205], ["Ba", "2g", 0, 0, 0.3738], ["Ag", "1c", 0.5, 0.5, 0], ["In", "1d", 0.5, 0.5, 0.5], ["In", "2h", 0.5, 0.5, 0.2477]], "relaxed_in": "r²SCAN", "starting_structure": "a calculated one from the Alexandria database"}, "ground_state": {"method": "r²SCAN", "program": "our DFT code", "energy_above_hull_meV_per_atom": 56, "magnetic_order": "antiferromagnetic", "kind_of_order_is_decided_in_this_method": false}, "notes_on_the_results": {"notes": ["Within 1.5 eV of the Fermi level the density of states, per eV and atom and averaged over about 0.1 eV, is highest (1.09) at the upper end of that range. Within 1.5 eV of the Fermi level it is lowest (0.49) at −0.20 eV.", "The remaining notes are on the crystal's structure and ground state.", "The magnetic order is undecided, since the lowest states are too close to rank with confidence. Only some starts reach its moments, and DFT often gives such a metal moments that the real one lacks, so this one's may not be real."]}, "run_times": {"this_property": ["Our DFT code, r²SCAN single point with density of states, 4 runs (16 atoms, 108 k-points, 484-point k-mesh for the density of states, spin-polarised): 1.8 to 2.5 min each on 16 vCPUs (AMD EPYC), summing to 8.9 min.", "Of these, the runs added for the analysis of the shells (methods run: r²SCAN) used 74 vCPU-minutes.", "Of these, the runs added for the analysis of the Fermi level (methods run: r²SCAN) used 68 vCPU-minutes.", "A calculation may also rest on runs that weren't added for it."]}}